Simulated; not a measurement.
{"formula": "FeCr2S4", "space_group": "Fd-3m", "property": "relaxed structure and ground state", "method": {"name": "PBEsol", "program": "dft", "in_general": "The crystal is relaxed with density functional theory in a plane-wave PAW code, using PBEsol, a GGA functional, with spin. DFT starts from a learned potential's guess (PET-MAD or PET-OMat) where that lies near the starting structure, and from the starting structure too where the guess goes far. A few collinear magnetic orders are tried wherever a moment survives, and the relaxation keeps the starting symmetry unless such an order lowers it. All this is at 0 K, for perfectly ordered crystals, without zero-point energy, spin–orbit coupling, a Hubbard U or long-range dispersion forces.", "caveats": ["The ground state's runs didn't search the filling of the open d or f shell, so a state of lower energy, perhaps with a gap, may have been missed."]}, "structure": {"origin_choice": 2, "cell": {"a": 9.695}, "sites": [["Fe", "8a", 0.125, 0.125, 0.125], ["Cr", "16d", 0.5, 0.5, 0.5], ["S", "32e", 0.257, 0.257, 0.257]], "relaxed_in": "PBEsol", "starting_structure": "a measured one from the Crystallography Open Database", "before_relaxation": {"space_group": "Fd-3m", "origin_choice": 2, "cell": {"a": 9.998}, "sites": [["Fe", "8a", 0.125, 0.125, 0.125], ["Cr", "16d", 0.5, 0.5, 0.5], ["S", "32e", 0.258, 0.258, 0.258]]}}, "values": {"volume_Å3_per_atom": 16.27, "density_g_per_cm3": 4.2, "formation_energy_eV_per_atom": -0.621, "band_gap_eV": 0.0, "magnetic_order": "ferrimagnetic", "net_spin_moment_μB_per_formula_unit": 2.03, "largest_atomic_spin_moment_μB": 2.67}, "measured": ["Measured at an unlisted temperature: a = 9.998 Å (Riedel et al., Journal of Solid State Chemistry, 1981; COD 9012149). The relaxed volume is 8.8% smaller. In the measured cell, the relaxed fractional coordinates put every atom within 0.02 Å of its measured place."], "notes_on_the_results": {"notes": ["Relaxed FeCr₂S₄: space group Fd-3m, 14 atoms in the primitive cell, 16.27 Å³ per atom, 4.20 g/cm³", "Neighbours: Fe has 4 S at 2.22 Å [FeS₄ tetrahedron]. Cr has 6 S at 2.36 Å [CrS₆ octahedron, angles 87 to 93°]. S has 1 Fe at 2.22 Å and 3 Cr at 2.36 Å. The shortest Cr–Cr distance is 3.43 Å.", "Formation energy: −0.621 eV per atom, from hcp Fe (space group P6_3/mmc, antiferromagnetic in PBEsol, unlike the real metal; PBEsol puts this form 37 meV per atom lower than bcc Fe), bcc Cr (space group Im-3m) and orthorhombic S₈ (space group Fddd).", "Magnetism: ferrimagnetic, with a net moment of 2.03 μB per formula unit (μ₀M = 0.207 T). Spins are parallel out to 3.43 Å, and opposed in all of the Cr–Fe pairs at 4.02 Å and in none of the Fe–Fe pairs at 4.20 Å. The moments within atomic spheres, whose radii are about 0.4 of each atom's shortest bond and so grow with it, are Fe −2.67, Cr 2.39, S −0.08 μB.", "This is the lowest state found from 17 collinear starts. On the structure relaxed from parallel spins, rougher runs with fewer k-points give the states these energies in meV per Fe or Cr atom, by the share of pairs that are opposed: this order (none of Cr–Cr at 3.39 Å and all of Cr–Fe at 3.98 Å), −151; half of Cr–Cr at 3.39 Å and 3/4 of Cr–Fe at 3.98 Å, −115; half of Cr–Cr at 3.39 Å and half of Cr–Fe at 3.98 Å, −97; parallel (1.4 μB on Fe), 0. With each relaxed and with the full k-points, this state lies 175 meV per Fe or Cr atom below parallel spins. The list leaves out further states, from −97 up.", "Band gap (PBEsol): none, so it is a metal. The density of states at the Fermi level, averaged over about 0.1 eV, is 0.50 per eV per atom. Its spin polarisation is 89%, in favour of the majority spin."]}, "run_times": {"this_calculation": ["PBEsol single point, 20 runs (14 atoms): from 4 s (6×6×6 k-mesh, light settings) to 20 s (432 k-points, spin-polarised) on 4 vCPUs (AMD EPYC), summing to 4.5 min.", "PBEsol single point, 2 runs (28 atoms, 108 k-points, spin-polarised, light settings): 14 to 17 s each on 16 vCPUs (AMD EPYC).", "PBEsol relaxation, 5 runs (14 atoms, 6×6×6 k-mesh, spin-polarised): from 6 s (5 steps) to 17 s (11 steps) on 16 vCPUs (AMD EPYC), summing to 57 s.", "PBEsol single point with band energies (14 atoms, 432 k-points, bands at 45 k-points, spin-polarised): 7 s on 16 vCPUs (AMD EPYC).", "PBEsol single point with band energies (14 atoms, 432 k-points, bands at 11 k-points, spin-polarised): 14 s on 4 vCPUs (AMD EPYC).", "Together these used 44 vCPU-minutes."]}}